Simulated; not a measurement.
{"formula": "YRh3As2", "space_group": "C2/m", "property": "orbital make-up of the electronic states", "method": {"name": "r²SCAN, with Löwdin's projections of the states", "program": "our DFT code", "known_error": "In our tests on 61 crystals, our DFT code and VASP agreed within 0.05 eV on a centre and 1 point on a share nine times in ten, but another choice of orbitals often changes a share by 10 to 60% of itself, and typically moves a centre by 0.1 eV, or by 0.3 for an early metal's d and 0.7 for a metal's p."}, "notes": ["Our DFT code projects the states on free atoms' orbitals, made orthogonal by Löwdin's method, and our own script averages over energy, so counts and shares are approximate.", "A shell's centre is the mean energy of the middle 80% of its filled states, over all its element's atoms, and its marks are the means around their 10% and 90% points. Its count includes its share of the bonds, so a formally empty shell has one too.", "Energies are from the Fermi level, and states are counted down to −12 eV, or −17 for Y 4d, As 4s and As 4p. A shell may have gaps between its marks, so its centre is a mean and needn't be a level. Weight in a distant band can pull a mark far out, and the centre too.", "Densities of states are of both spins, and are converged to about 5%, except beside narrow peaks and in dips. Those at the Fermi level are averaged over about 0.1 eV, so beside a steep edge they take in its tail.", "The rest of the states lies in shells that aren't named, such as most elements' outer s, or in no orbital, as between the atoms. Most metals' empty p shells aren't projected on, so their neighbours' counts and shares take in part of that weight.", "The d shell of Y is wide enough to take in part of the neighbours' states, so its weight in the filled states and at the Fermi level can be too high."], "values": {"filled_shells": {"Y 4d": {"electrons_per_atom": 2.1, "centre_eV": -3.03, "lower_mark_eV": null, "upper_mark_eV": -0.7}, "Rh 4d": {"electrons_per_atom": 8.2, "centre_eV": -2.86, "lower_mark_eV": -5.4, "upper_mark_eV": -1.1}, "As 4s": {"electrons_per_atom": 1.5, "centre_eV": -12.46, "lower_mark_eV": -13.3, "upper_mark_eV": -8.1}, "As 4p": {"electrons_per_atom": 3.5, "centre_eV": -4.84, "lower_mark_eV": -6.7, "upper_mark_eV": -1.5}}, "states_at_the_fermi_level_per_eV_per_atom": 0.28, "mean_states_per_eV_per_atom_in_ranges_from_the_fermi_level": {"−1.5 to 0 eV": 0.66, "−0.3 to 0 eV": 0.39, "0 to 0.3 eV": 0.4, "0 to 1.5 eV": 0.45}, "shares_at_the_fermi_level_percent": {"Rh 4d": 62, "As 4p": 18, "Y 4d": 13, "As 4s": 2, "the rest": 5}, "states_at_the_fermi_level_per_eV_per_atom_of_its_element": {"Y 4d": 0.22, "Rh 4d": 0.35, "As 4s": 0.015, "As 4p": 0.15}}, "structure": {"cell": {"a": 16.244, "b": 3.953, "c": 9.799, "beta": 107.36}, "sites": [["Y", "2a", 0, 0, 0], ["Y", "4i", 0.1564, 0, 0.6974], ["Rh", "2d", 0, 0.5, 0.5], ["Rh", "4i", 0.0407, 0, 0.3256], ["Rh", "4i", 0.2197, 0, 0.3926], ["Rh", "4i", 0.3207, 0, 0.0449], ["Rh", "4i", 0.3774, 0, 0.7971], ["As", "4i", 0.1956, 0, 0.1301], ["As", "4i", 0.3621, 0, 0.5449], ["As", "4i", 0.4597, 0, 0.2194]], "relaxed_in": "r²SCAN", "starting_structure": "a calculated one from the Alexandria database"}, "ground_state": {"method": "r²SCAN", "program": "our DFT code", "energy_above_hull_meV_per_atom": 1, "magnetic_order": "none"}, "notes_on_the_results": {"notes": ["Part of Y 4d lies far down, among the s bands, which pull its lower mark down to −8.6 eV, so that isn't given as a value.", "Within 1.5 eV of the Fermi level the density of states, per eV and atom and averaged over about 0.1 eV, is highest (1.47) at the lower end of that range. Within 1.5 eV of the Fermi level it is lowest (0.27) at +0.05 eV."]}, "run_times": {"this_property": ["Our DFT code, r²SCAN single point with density of states (18 atoms, 324 k-points, 2,023-point k-mesh for the density of states): 2.2 min on 16 vCPUs (AMD EPYC)."]}}